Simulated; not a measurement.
{"formula": "Rh5IrPt2", "space_group": "I4/mmm", "property": "Bader charges", "method": {"name": "r²SCAN, with Bader's analysis of the density", "program": "our DFT code", "known_error": "In our tests on over 100 crystals, our DFT code's and VASP's mean charges of an element differed by 0.01 e in the median, and by about 0.3 e at most, in perchlorates, where our DFT code's match a calculation with all the electrons."}, "notes": ["A Bader charge is not an oxidation state: in a salt it's usually smaller, and in an alloy it also counts how the atoms share the space.", "Our own script averages the atoms' charges, and gives any maximum of the density on a bond between two like atoms of a non-metal or metalloid to those atoms.", "Electrons between the atoms, as in an electride, count as an atom's unless the density has a maximum there.", "The values leave out spin–orbit coupling."], "structure": {"cell": {"a": 3.833, "c": 15.425}, "sites": [["Rh", "2a", 0, 0, 0], ["Rh", "8g", 0, 0.5, 0.1204], ["Ir", "2b", 0, 0, 0.5], ["Pt", "4e", 0, 0, 0.2492]], "relaxed_in": "r²SCAN", "starting_structure": "a calculated one from the Alexandria database"}, "values": {"mean_charges_e": {"Rh": 0.11, "Ir": -0.12, "Pt": -0.23}, "mean_basin_volumes_Å3": {"Rh": 13.3, "Ir": 15.1, "Pt": 15.8}}, "ground_state": {"method": "r²SCAN", "program": "our DFT code", "energy_above_hull_meV_per_atom": 3, "magnetic_order": "none"}, "run_times": {"this_property": ["Our DFT code, r²SCAN single point with Bader charges (8 atoms, 800 k-points): 21 s on 4 vCPUs (AMD EPYC)."]}}